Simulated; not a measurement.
{"formula": "SrMnC", "space_group": "P4/nmm", "property": "magnetic ground state among collinear orders", "method": {"name": "r²SCAN+rVV10", "program": "dft", "known_error": "On metals of V to Ni other than oxides and halides in our tests, it told rightly whether a magnet has a net moment or is an antiferromagnet in 82 of 96, made strong magnets' net moments 14% too large on average, and gave moments to 13 of 22 that have no magnetic order. Its competing phases and elements may have used any of our builds. Put on one zero, their energies agreed within 0.13 meV per atom in nine of ten, but about one magnetic run in fifty ended in another state."}, "notes": ["The moments are spins alone, and a site's is that within a sphere whose radius is about 0.4 of its atom's shortest bond.", "Plain r²SCAN's moments in the antiferromagnetic metals that we tested were about right where the measured ones are large, but 1 to 2 μB too high where those are about 2 μB or less. Plain r²SCAN also gives moments, small or large, to many metals that have no magnetic order."], "caution": "Some of these results are doubtful; see the notes after them.", "structure": {"origin_choice": 2, "cell": {"a": 3.482, "c": 9.015}, "sites": [["Sr", "2c", 0.25, 0.25, 0.2975], ["Mn", "2a", 0.75, 0.25, 0], ["C", "2c", 0.25, 0.25, 0.8884]], "relaxed_in": "r²SCAN+rVV10", "starting_structure": "a calculated one from the Alexandria database"}, "values": {"magnetic_order": "antiferromagnetic", "kind_of_order_is_decided_in_this_method": true, "net_moment_μB_per_formula_unit": 0.0, "site_moments_μB": {"Mn": [1.94, -1.94], "C": [0.16, -0.16]}, "list_of_orders": [{"order": "the ground state's order (spins opposed in none of the Mn–Mn pairs at 2.46 Å and all at 9.02 Å)", "energy_meV_per_magnetic_atom": -6.6}, {"order": "spins opposed in none of the Mn–Mn pairs at 2.46 Å and half at 9.02 Å", "energy_meV_per_magnetic_atom": -3.6}, {"order": "parallel spins", "energy_meV_per_magnetic_atom": 0}, {"order": "spins opposed in all of the Mn–Mn pairs at 2.46 Å and all at 9.02 Å", "energy_meV_per_magnetic_atom": 95}]}, "ground_state": {"method": "r²SCAN+rVV10", "program": "dft", "energy_above_hull_meV_per_atom": 47}, "notes_on_the_results": {"notes": ["By their coarse meshes of k-points, the list's energies can be several meV off.", "Spins are parallel out to 8.88 Å, and opposed in all of the Mn–Mn pairs at 9.01 Å and in all at 9.35 Å. The spins form alternating (001) layers, 9.0 Å apart.", "This is the lowest state found from 18 collinear starts. The list's distances and energies, per Mn, are from rougher runs with fewer k-points, on the structure relaxed from parallel spins. With the two compared states relaxed and with the full k-points, this state lies 7.9 meV per Mn below parallel spins. The list leaves out further states, from +102 up."]}}